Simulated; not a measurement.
{"formula": "BaMg5Si3", "space_group": "Cmcm", "property": "Seebeck coefficient against doping and temperature", "of": {"carriers": "holes"}, "method": {"name": "Boltzmann equation at a constant relaxation time, on HSE06's bands with spin–orbit coupling, as our own script fitted them to its levels and r²SCAN's", "program": "The DFT code and BoltzTraP2 26.3.1", "known_error": "In our tests on five undoped semimetals at 300 K, it had the wrong sign in two, and missed the measured coefficients by 8 to 79 μV/K, while it gave another, Fe₂VAl, a false gap of about 1 eV. In later tests with the DFT code on ScAs and WSi₂, whose bands overlap by over 1 eV, it had the right signs, and missed their small coefficients by up to 7 μV/K. In our tests on 16 doped crystals with gaps under 1 eV in r²SCAN, it missed 66 measured coefficients by 20 μV/K in the median, and nine in ten by under 70. Our checks add no k-points between the lines that a note describes, so a value can occasionally be off by several times what they show, above all where many bands cross near an edge, as in a supercell."}, "notes": ["Each mass is that of one parabolic band with as many holes and the same conductivity or Seebeck coefficient. Those are of the holes alone, and count the undoped crystal's own among them.", "The values without an axis are for grains of all orientations side by side.", "While one sign of carrier conducts, the coefficient depends on how the relaxation time changes with energy, and not on its length. The second set of values has scattering in proportion to the density of states, which in doped crystals missed measurements by more, nearly always falling short, and sometimes had the wrong sign.", "The highest power factor is sought among the dopings of 10¹⁷ to 10²¹ per cm³ that give the coefficient the carriers' own sign, and leave the Fermi level within 0.5 eV of the gap.", "Doping only moves the Fermi level in the static crystal's bands, which is crude at 10²¹ per cm³. Phonon drag and polarons are left out, and whether the crystal can be so doped or so heated isn't calculated."], "caution": "Some of these results are doubtful; see the notes after them.", "structure": {"cell": {"a": 4.404, "b": 14.418, "c": 13.126}, "sites": [["Ba", "4c", 0, 0.1613, 0.25], ["Mg", "4a", 0, 0, 0], ["Mg", "8f", 0, 0.1935, 0.563], ["Mg", "8f", 0, 0.4495, 0.1413], ["Si", "4c", 0, 0.9, 0.25], ["Si", "8f", 0, 0.3775, 0.549]], "relaxed_in": "r²SCAN", "starting_structure": "a calculated one from the Alexandria database"}, "values": {"net_doping_per_cm3": [1e+18, 1e+19, 1e+20, 1e+21], "seebeck_coefficient_microvolt_per_K": {"300 K": [62, 196, 102, 30], "600 K": [8, 52, 155, 60], "900 K": [-4, 12, 124, 87]}, "seebeck_coefficient_with_scattering_by_density_of_states_microvolt_per_K": {"300 K": [45, 145, 54, -2], "600 K": [-5, 23, 89, 7], "900 K": [-17, -8, 56, 21]}, "seebeck_coefficient_by_axis_microvolt_per_K": {"a": {"300 K": [-178, 87, 148, 41], "600 K": [-150, -107, 177, 79], "900 K": [-124, -109, 68, 110]}, "b": {"300 K": [192, 223, 93, 18], "600 K": [126, 151, 150, 42], "900 K": [101, 112, 152, 66]}, "c": {"300 K": [-62, 147, 106, 43], "600 K": [-54, -12, 153, 76], "900 K": [-29, -14, 113, 104]}}, "conductivity_over_relaxation_time_1e18_per_ohm_m_s": {"300 K": [0.67, 1.2, 8.9, 59], "600 K": [3.5, 3.6, 8.7, 57], "900 K": [8.1, 8.1, 10, 54]}, "conductivity_over_relaxation_time_by_axis_1e18_per_ohm_m_s": {"a": {"300 K": [0.44, 0.43, 3.4, 57], "600 K": [3.3, 3.0, 4.7, 55], "900 K": [8.9, 8.6, 8.4, 52]}, "b": {"300 K": [1.2, 2.6, 20, 89], "600 K": [5.4, 6.0, 18, 86], "900 K": [11, 12, 18, 81]}, "c": {"300 K": [0.38, 0.49, 3.5, 30], "600 K": [1.9, 1.9, 3.6, 29], "900 K": [4.2, 4.2, 4.9, 28]}}, "undoped_seebeck_coefficient_microvolt_per_K": {"300 K": 28, "600 K": 3, "900 K": -6}, "undoped_seebeck_coefficient_with_scattering_by_density_of_states_microvolt_per_K": {"300 K": 19, "600 K": -8, "900 K": -18}, "undoped_seebeck_coefficient_by_axis_microvolt_per_K": {"a": {"300 K": -204, "600 K": -154, "900 K": -126}, "b": {"300 K": 172, "600 K": 123, "900 K": 100}, "c": {"300 K": -94, "600 K": -58, "900 K": -31}}, "undoped_conductivity_over_relaxation_time_1e18_per_ohm_m_s": {"300 K": 0.65, "600 K": 3.5, "900 K": 8.1}, "undoped_conductivity_over_relaxation_time_by_axis_1e18_per_ohm_m_s": {"a": {"300 K": 0.48, "600 K": 3.3, "900 K": 9.0}, "b": {"300 K": 1.1, "600 K": 5.4, "900 K": 11}, "c": {"300 K": 0.39, "600 K": 1.9, "900 K": 4.2}}, "undoped_carriers_of_each_sign_per_cm3": {"300 K": 3.6e+18, "600 K": 2.1e+19, "900 K": 5.2e+19}, "fermi_level_below_the_valence_band_top_eV": {"300 K": [-0.03, 0.0, 0.1, 0.35], "600 K": [-0.04, -0.02, 0.07, 0.34], "900 K": [-0.04, -0.03, 0.04, 0.32]}, "conductivity_mass_in_electron_masses": {"300 K": [0.29, 0.29, 0.32, 0.48], "600 K": [0.33, 0.33, 0.34, 0.5], "900 K": [0.37, 0.37, 0.39, 0.53]}, "seebeck_mass_in_electron_masses": {"300 K": [0.72, 0.72, 0.79, 1.0], "600 K": [0.8, 0.8, 0.83, 1.0], "900 K": [0.87, 0.87, 0.89, 1.0]}, "highest_power_factor_over_relaxation_time_1e10_W_per_m_K2_s": {"300 K": 9.2, "600 K": 26, "900 K": 43}, "doping_at_that_power_factor_per_cm3": {"300 K": 9e+19, "600 K": 3e+20, "900 K": 5e+20}, "seebeck_coefficient_at_that_power_factor_microvolt_per_K": {"300 K": 109, "600 K": 116, "900 K": 114}, "gap_of_these_bands_eV": 0.07}, "ground_state": {"method": "r²SCAN", "program": "dft", "energy_above_hull_meV_per_atom": 37, "magnetic_order": "none"}, "notes_on_the_results": {"notes": ["The bands are r²SCAN's, corrected by a fit to HSE06's own levels at 36 k-points. Near the edges the fit misses a point that is left out of it by about 4 meV, on average.", "The bands have a gap of 0.07 eV, against an overlap of 0.02 eV in r²SCAN with spin–orbit coupling. A narrow gap or an overlap can change much with the method, and these results with it.", "The sums count the calculated bands' states within 1.2 eV of the band edges, with BoltzTraP2's limit on the Fermi function's argument (fd._FD_XMAX) set to 60. For the second set, our script finds the mean squared velocity at each energy in bins of 0.005 meV, on up to eight randomly shifted k-meshes.", "BoltzTraP2 interpolated the bands from 1,429 k-points that symmetry leaves distinct, and misses further points near the edges by about 2 meV. The crystal's lattice planes lie up to 13.1 Å apart, so each k-point near a band edge was put on a line of 16 across the zone, at right angles to those planes. As a check, the sums were repeated with lines of half as many, and with a Fourier series that is smoother from one line to the next, and on a coarser mesh of the interpolated bands, each time with other random shifts. That changes the given tables of Seebeck coefficients and conductivities by 4% or less, with a coefficient's size taken as at least 86 μV/K and at most 500.", "If the real crystal has a gap, even HSE06 may leave it too narrow or closed, since the structure was relaxed without one, which can move the bonds that set it.", "The undoped crystal's own electrons and holes change the coefficient by 10 μV/K or more up to 10¹⁹ per cm³ at 300 K, up to 10²⁰ at 600 K and up to 10²⁰ at 900 K, and the second set's often at heavier doping and lower temperature too. Those values, of which some even have their sign reversed, hang on the gap, and on giving electrons and holes the same relaxation time.", "The undoped values hang on the gap, and the coefficient above all on the assumption that electrons and holes have the same relaxation time. At 600 K the two sets disagree even in its sign, so the bands alone don't settle it.", "The remaining notes are on the crystal's structure and ground state.", "The ground state's bands, in r²SCAN, touch or overlap only slightly, and that functional can close a real gap."]}, "run_times": {"this_property": ["r²SCAN+SOC single point with band energies, 10 runs (18 atoms, 180 k-points): from 37 s (bands at 79 k-points) to 96 s (bands at 59 k-points) on 16 vCPUs, summing to 11 min.", "Gaussian-process model of a hybrid's correction to the bands, 3 runs: 2 to 3 s each on 4 vCPUs (AMD EPYC), summing to 7 s.", "HSE06+SOC single point with band energies, 3 runs (18 atoms, 12 k-points, light settings): from 87 s to 1.8 min (both of those: bands at 9 k-points) on 32 vCPUs (Intel Xeon), summing to 4.8 min.", "r²SCAN+SOC single point with band energies, 10 runs (18 atoms, 180 k-points): from 2.1 min (bands at 94 k-points) to 5.1 min (bands at 95 k-points) on 16 vCPUs (Intel Xeon), summing to 32 min.", "BoltzTraP2, band interpolation and Boltzmann transport, 4 runs (18 atoms, 12 bands): from 19 s to 55 s (both of those: 1,429 irreducible k-points) on 4 vCPUs (Intel Xeon), summing to 2.0 min.", "Together these used 14 vCPU-hours."]}}